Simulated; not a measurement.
{"formula": "NiWO4", "space_group": "P2/c", "property": "refractive index and optical absorption", "method": {"name": "r²SCAN+U by independent particles, moved to HSE06's gap, without excitons, local fields, phonons or spin–orbit coupling", "program": "dft", "known_error": "We have no test on magnets, and in our tests on 54 other crystals with direct gaps over 1.2 eV, it missed the refractive index measured below the gap by 3% on average."}, "notes": ["In a magnet one shift for all transitions is crude, and those within an ion's own shell, which colour many such crystals, are missing. If p, d or f levels of W form a band edge, spin–orbit coupling mixes them, which can brighten a weak or forbidden transition, though not one that parity forbids.", "The onsets share the error of HSE06's gap. In our tests on 44 magnetic insulators of 3d metals, HSE06 missed the measured gap, mostly an edge of absorption, by 0.7 eV on average, and was usually too wide.", "The remaining notes are on the crystal's structure and ground state.", "In our tests on oxides of divalent Mn or Ni, the gap in r²SCAN with a U was mostly too narrow, by up to 1.8 eV.", "r²SCAN+U can choose the wrong magnetic order, or give one to a crystal that really has none."], "values": {"refractive_index_at_long_wavelengths": 2.28, "electronic_permittivity": 5.19, "refractive_index_at_589_nm": 2.36, "refractive_index_at_589_nm_by_polarisation": {"along b": 2.28, "at 28° from c": 2.38, "at 28° from a": 2.42}, "birefringence_at_long_wavelengths": 0.123, "birefringence_at_589_nm": 0.139, "abbe_number": 21, "onset_of_direct_absorption_at_1_per_μm_eV": 4.16, "onset_above_band_gap_eV": 0.18, "onset_of_direct_absorption_at_10_per_μm_eV": 4.27, "direct_absorption_at_589_nm_per_μm": 0, "efficiency_of_an_ideal_solar_cell_0.5_μm_thick_by_direct_absorption_percent": 0.0}, "structure": {"cell": {"a": 4.611, "b": 5.674, "c": 4.918, "beta": 89.97}, "sites": [["Ni", "2e", 0, 0.1581, 0.25], ["W", "2f", 0.5, 0.6799, 0.25], ["O", "4g", 0.2421, 0.1227, 0.5967], ["O", "4g", 0.2809, 0.392, 0.068]], "relaxed_in": "r²SCAN+U (U = 2.4 eV on Ni and 3 eV on W)", "starting_structure": "a measured one from the Crystallography Open Database"}, "measured": ["The measured optical gap is 3 eV, from a Tauc plot that assumes an indirect gap, at room temperature, by optical absorption, on a platelet of compacted powder, taken here to be of the form with space group P2/c (Errandonea et al., The Journal of Physical Chemistry C, 2023).", "A measured optical gap includes the effect of vibrations, which usually narrow it, by as much as 1 eV in the widest gaps. The exciton's binding lowers it too, and only some calculations include that. It can lie above a calculated one where the gap is indirect or forbidden, or where it is read from a Tauc plot, which depends on the kind of transition that is assumed."], "ground_state": {"method": "r²SCAN+U", "program": "dft", "energy_above_hull_meV_per_atom": 0, "magnetic_order": "antiferromagnetic"}, "notes_on_the_results": {"notes": ["Every transition is moved up by 0.83 eV, which makes the least direct gap 4.11 eV, as in HSE06. The band gap in HSE06 is 3.98 eV, and without phonons nothing is absorbed between the two.", "The transition across r²SCAN+U's least direct gap is weak: its Kane energy 2|p|²/m is 0.17 eV, as a mean over polarisations. The first transition at that point whose mean Kane energy is 1 eV or more lies 0.84 eV higher.", "The polarisations' onsets lie close together: their spread, from where one reaches 1 per μm to where all do, is 0.05 eV.", "Up to 11 eV, the mean ε₂, smoothed, has a peak of 7.9 at 5.5 eV."]}, "run_times": {"this_property": ["HSE06 single point with band energies (24 atoms, 24 k-points, bands at 7 k-points, spin-polarised): 8.8 min on 16 vCPUs (Intel Xeon).", "r²SCAN+U single point with independent-particle optics, 2 runs (24 atoms, 150 k-points, spin-polarised): 29 s (1 k-point for the optics, 75 empty bands) and 27 min (101 empty bands) on 16 vCPUs.", "Together these used 9.8 vCPU-hours."]}}